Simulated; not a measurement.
{"subject": "A step of wet etching: the Si–P bond of SiH₂(OH)–PH₂, attacked in water by F⁻ with NH₄⁺, with 3 further water molecules", "context": "The cluster is a free molecule that stands for one site of phosphorus-doped silicon, with no lattice to hold it. The etchant is met in ammonium fluoride. Clusters and etchants are crossed systematically, so this needn't be a workable etch, and one step's rate isn't a film's etch rate.", "cluster_smiles": "O[SiH2:1][PH2:2]", "etchant_smiles": "[F-:3].[NH4+]", "numbered_atoms": "1 is the centre, 2 leaves it, and 3 or an atom like it attacks. Protons on N, O, S and halogens are free to move, so the names are of the starting forms.", "total_charge": 0, "method": {"search": "A learned potential (OrbMol-v2), with a correction for the solvent that we fitted to DFT, searched at random for the complexes, intermediates and saddles, with protons passing directly or by way of the other molecules. It kept only paths on which the named etchant breaks the named bond, though a water may bind the centre too, and which leave the cluster's other bonds whole. So an attack by another of the molecules, on another bond or on a capping group may be faster. Most of that search ran on a quicker network that we taught to copy the potential, which then refined the lowest. All structures are closed shells, so no path by way of radicals, or of the solid's own electrons and holes, was searched.", "structures_and_vibrations": "B3LYP-D4 in PySCF, in a C-PCM continuum of water with SMD's radii (but at least 2 Å for metals), then converged the lowest candidates, followed each saddle downhill to both its ends by relaxations in short steps, and gave the vibrations, by differences of its forces. Its basis is def2-SVP on H to F, and def2-TZVP on heavier atoms without the main groups' f functions, with diffuse functions on N, chalcogens and halogens. Every structure, vibration and energy here is from DFT or beyond. ", "energies": "Final energies are single points by PySCF, in the def2-TZVPD basis with density fitting, in SMD's continuum of water at 25 °C, with SMD18's radii for Br and I and at least 2 Å for each metal. Elements past Kr have def2's scalar-relativistic core potentials, and there is no other relativity, no spin–orbit coupling and no counterpoise correction. The second continuum is C-PCM, with 1.2 times the van der Waals radii (1.32 Å for H, and at least 2.4 Å for metals) and no surface tensions. The values in a vacuum are on the same structures. There most ions with two or more negative charges don't bind their last electrons, which only the basis holds in. CCSD(T) is a composite estimate of its basis limit in a vacuum, with ωB97M-V's solvation energy added: Hartree–Fock in quadruple zeta, MP2's correlation extrapolated from triple and quadruple zeta (both by PySCF), and Psi4's DLPNO-CCSD(T) less its local MP2 in triple zeta, with its normal cut-offs, but for a tight one on pairs and looser ones on triples. The bases are jun-cc-pV(n+d)Z for H, B to F and Al to Cl, cc-pwCVnZ for the d block, and aug-cc-pwCVnZ less its highest diffuse shell for the heavier p block, with core potentials from Cu on. The d block's outer cores and the heavier p block's d shells are correlated, and other cores are frozen. On 14 small reactions of ours, the local approximation was 0.014 eV (0.6% of their mean size) from canonical CCSD(T) on average, and at most 0.04 eV (3%), and bound every complex a little too weakly.", "charges_and_bond_orders": "Charges, Wiberg's bond orders (both in intrinsic atomic orbitals) and frontier levels are ωB97M-V's in SMD. Atoms are numbered by their lines in that point's own structure, and angles are in degrees.", "free_energies": "A free energy adds to each method's energy the zero-point and thermal terms of a rigid rotor and harmonic oscillator, with Grimme's free-rotor entropy for soft modes, at 1 mol/L. Each state is the lowest arrangement that was found for it, with no symmetry number or entropy of conformers, so values are for one bond. Changes of conformer and of hydrogen bonds, the moves of protons away from an intermediate's centre or within the reactants' and products' complexes, and a metal's uptake of water are all taken to be fast.", "barriers_and_rates": "The barrier is the largest rise in free energy along the path, from the separate reactants, their complex, or any intermediate that is reached before that rise's top. B3LYP-D4, with estimated thermal terms, judges which minima off the path are so reached. But where such a minimum seemed deep enough to raise the barrier, and its way in lay within about 30 kJ/mol of that top, ωB97M-V at 25 °C settles it for all methods. Every method's barrier is along the path that is lowest by ωB97M-V, which needn't be its own lowest. Rates are Eyring's, with no tunnelling or recrossing. The continuum is that of pure water at 25 °C at every temperature, which is a rough stand-in for a hot or concentrated bath, and its own entropy is counted in the energy. Bringing molecules together costs a gas's entropy here, so a barrier from the separate reactants probably grows too fast with temperature, by roughly 15 kJ/mol in 100 K, and these rates give no reliable activation energy."}, "known_errors": "These calculations missed their check against measurements, in every method. On 31 measured rates of molecules in water, ωB97M-V's barriers are 13 kJ/mol (17%) off on average, which is over a hundredfold in rate. It orders 49 of 53 clearly different pairs of molecules' rates rightly, but its differences are about as far off as the measured ones are large. Against 19 etch rates of Si, Ge and their compounds, each taken as one site's barrier, it's 27 kJ/mol (30%) off, and orders only 16 of 21 clear pairs rightly, so it doesn't predict selectivities. Its 22 activation energies are 30 kJ/mol (51%) too low on average. No molecule tested an oxidation, fluoride's attack on Si, or any bond of Si or Ge but Si–O, and nothing tested HfO₂, ZrO₂, a low-k film or any III–V compound but AlN. In our own tests, three new searches in place of the one, with an earlier and less thorough way of following them up, moved 102 barriers by 4 kJ/mol (6%) on average, 13 of them by over 10, and by at most 26. Converging and vibrating the structures again in a triple-zeta basis on every atom moved 21 smaller cases' barriers by 1.2 kJ/mol (1.4%) on average, and by at most 4. The forces leave out the grid's response. Adding it, on a finer grid, moved 34 structures' free energies by 0.3 kJ/mol on average (0.4% of a typical barrier), and by at most 3.", "separate_reactants": {"about": "The zero of every level is the cluster alone at 1 mol/L, and the etchant together with its waters at 1 mol/L, each in the continuum. That leaves out the coming together of F⁻ and NH₄⁺ from a dilute bath, whose free energy is −6 kJ/mol by ωB97M-V at 1 mol/L, from three waters round each. The etchant's waters are arranged as in a further search, for forms with fewer hydrogen bonds, whose softer vibrations lower the free energy. ", "cluster": {"centre": "Si2", "centre's_charge": 1.01, "centre's_neighbours": [{"atoms": "Si2–P3", "group": "PH₂, which leaves", "length_ang": 2.26, "bond_order": 0.98, "charge": -0.17}, {"atoms": "Si2–O1", "group": "OH", "length_ang": 1.663, "bond_order": 0.74, "charge": -0.91, "hydrogen_bonds_accepted": 0, "angle_from_the_leaving_atom": 115}, {"atoms": "Si2–H5", "group": "H", "length_ang": 1.486, "bond_order": 0.89, "charge": -0.18, "angle_from_the_leaving_atom": 107}, {"atoms": "Si2–H6", "group": "H", "length_ang": 1.48, "bond_order": 0.92, "charge": -0.16, "angle_from_the_leaving_atom": 109}], "highest_filled_eV": -9.436, "lowest_empty_eV": 1.012}, "etchant_with_its_waters": {"molecules": "F⁻ + NH₄⁺ + 3 H₂O", "highest_filled_eV": -11.274, "imaginary_modes_counted_as_real_per_cm": ["50i", "33i", "23i", "15i"]}}, "mechanism": "associative: the centre takes a new group, and the bond breaks afterwards", "lowest_path_found": [{"point": "the reactants' complex", "molecules": "SiH₅PO + F⁻ + NH₄⁺ + 3 H₂O", "free_energy_at_25_C_kJ_per_mol": {"ωB97M-V": 30.6, "PBE0-D3(BJ)": 23.1, "r²SCAN-D4": 22.9, "LC-ωPBE-D3(BJ)": 32.4, "CCSD(T)": 34.5, "ωB97M-V in C-PCM": 23.0}, "energy_without_thermal_terms_by_ωB97M-V_kJ_per_mol": -43.6, "centre": "Si2", "centre's_charge": 1.0, "centre's_neighbours": [{"atoms": "Si2–P3", "group": "PH₂, which leaves", "length_ang": 2.265, "bond_order": 0.97, "charge": -0.18}, {"atoms": "Si2–O1", "group": "OH", "length_ang": 1.651, "bond_order": 0.77, "charge": -0.92, "hydrogen_bonds_accepted": 1, "angle_from_the_leaving_atom": 115}, {"atoms": "Si2–H10", "group": "H", "length_ang": 1.487, "bond_order": 0.9, "charge": -0.18, "angle_from_the_leaving_atom": 107}, {"atoms": "Si2–H11", "group": "H", "length_ang": 1.482, "bond_order": 0.92, "charge": -0.17, "angle_from_the_leaving_atom": 108}]}, {"point": "saddle 1", "what": "Between the two ends of its descents, Si2–F4 forms.", "unstable_mode_per_cm": "123i", "that_mode_mostly_changes": ["Si2–F4"], "free_energy_at_25_C_kJ_per_mol": {"ωB97M-V": 49.2, "PBE0-D3(BJ)": 50.1, "r²SCAN-D4": 48.0, "LC-ωPBE-D3(BJ)": 53.8, "CCSD(T)": 55.9, "ωB97M-V in C-PCM": 44.7}, "energy_without_thermal_terms_by_ωB97M-V_kJ_per_mol": -22.9, "centre": "Si2", "centre's_charge": 1.02, "centre's_neighbours": [{"atoms": "Si2–P3", "group": "PH₂, which leaves", "length_ang": 2.269, "bond_order": 0.93, "charge": -0.19}, {"atoms": "Si2–O1", "group": "OH", "length_ang": 1.688, "bond_order": 0.7, "charge": -0.88, "hydrogen_bonds_accepted": 1, "angle_from_the_leaving_atom": 117}, {"atoms": "Si2–F4", "group": "F", "length_ang": 2.201, "bond_order": 0.18, "charge": -0.67, "hydrogen_bonds_accepted": 2, "angle_from_the_leaving_atom": 81}, {"atoms": "Si2–H10", "group": "H", "length_ang": 1.481, "bond_order": 0.88, "charge": -0.19, "angle_from_the_leaving_atom": 119}, {"atoms": "Si2–H11", "group": "H", "length_ang": 1.507, "bond_order": 0.85, "charge": -0.23, "angle_from_the_leaving_atom": 100}]}, {"point": "intermediate 1", "what": "an adduct", "molecules": "SiH₅POF⁻ + NH₄⁺ + 3 H₂O", "free_energy_at_25_C_kJ_per_mol": {"ωB97M-V": 41.3, "PBE0-D3(BJ)": 38.8, "r²SCAN-D4": 39.9, "LC-ωPBE-D3(BJ)": 44.2, "CCSD(T)": 48.2, "ωB97M-V in C-PCM": 32.7}, "energy_without_thermal_terms_by_ωB97M-V_kJ_per_mol": -37.2, "centre": "Si2", "centre's_charge": 1.06, "centre's_neighbours": [{"atoms": "Si2–P3", "group": "PH₂, which leaves", "length_ang": 2.292, "bond_order": 0.89, "charge": -0.22}, {"atoms": "Si2–O1", "group": "OH", "length_ang": 1.794, "bond_order": 0.53, "charge": -0.91, "hydrogen_bonds_accepted": 1, "angle_from_the_leaving_atom": 95}, {"atoms": "Si2–F4", "group": "F", "length_ang": 1.84, "bond_order": 0.37, "charge": -0.66, "hydrogen_bonds_accepted": 1, "angle_from_the_leaving_atom": 87}, {"atoms": "Si2–H10", "group": "H", "length_ang": 1.486, "bond_order": 0.88, "charge": -0.21, "angle_from_the_leaving_atom": 117}, {"atoms": "Si2–H11", "group": "H", "length_ang": 1.489, "bond_order": 0.88, "charge": -0.21, "angle_from_the_leaving_atom": 121}]}, {"point": "saddle 2", "what": "Between the two ends of its descents, Si2–P3 breaks.", "unstable_mode_per_cm": "105i", "that_mode_mostly_changes": ["Si2–P3"], "free_energy_at_25_C_kJ_per_mol": {"ωB97M-V": 55.0, "PBE0-D3(BJ)": 54.7, "r²SCAN-D4": 53.6, "LC-ωPBE-D3(BJ)": 69.0, "CCSD(T)": 59.1, "ωB97M-V in C-PCM": 40.4}, "energy_without_thermal_terms_by_ωB97M-V_kJ_per_mol": -10.9, "centre": "Si2", "centre's_charge": 1.35, "centre's_neighbours": [{"atoms": "Si2–P3", "group": "PH₂, which leaves", "length_ang": 3.09, "bond_order": 0.25, "charge": -0.6}, {"atoms": "Si2–O1", "group": "OH", "length_ang": 1.647, "bond_order": 0.75, "charge": -0.91, "hydrogen_bonds_accepted": 1, "angle_from_the_leaving_atom": 83}, {"atoms": "Si2–F4", "group": "F", "length_ang": 1.665, "bond_order": 0.54, "charge": -0.63, "hydrogen_bonds_accepted": 0, "angle_from_the_leaving_atom": 174}, {"atoms": "Si2–H10", "group": "H", "length_ang": 1.47, "bond_order": 0.88, "charge": -0.2, "angle_from_the_leaving_atom": 75}, {"atoms": "Si2–H11", "group": "H", "length_ang": 1.467, "bond_order": 0.89, "charge": -0.19, "angle_from_the_leaving_atom": 81}], "other_imaginary_modes_counted_as_real_per_cm": ["18i"]}, {"point": "intermediate 2", "what": "an intermediate with the bond broken and a new group on the centre", "molecules": "SiH₃OF + H₂P⁻ + NH₄⁺ + 3 H₂O", "free_energy_at_25_C_kJ_per_mol": {"ωB97M-V": 39.2, "PBE0-D3(BJ)": 36.2, "r²SCAN-D4": 31.8, "LC-ωPBE-D3(BJ)": 52.5, "CCSD(T)": 39.0, "ωB97M-V in C-PCM": 25.4}, "energy_without_thermal_terms_by_ωB97M-V_kJ_per_mol": -18.3, "centre": "Si2", "centre's_charge": 1.44, "centre's_neighbours": [{"atoms": "Si2–P3", "group": "PH₂, which leaves", "length_ang": 4.15, "bond_order": 0, "charge": -0.57}, {"atoms": "Si2–O1", "group": "OH", "length_ang": 1.627, "bond_order": 0.81, "charge": -0.91, "hydrogen_bonds_accepted": 2, "angle_from_the_leaving_atom": 38}, {"atoms": "Si2–F4", "group": "F", "length_ang": 1.63, "bond_order": 0.6, "charge": -0.6, "hydrogen_bonds_accepted": 0, "angle_from_the_leaving_atom": 103}, {"atoms": "Si2–H10", "group": "H", "length_ang": 1.476, "bond_order": 0.88, "charge": -0.2, "angle_from_the_leaving_atom": 78}, {"atoms": "Si2–H11", "group": "H", "length_ang": 1.474, "bond_order": 0.89, "charge": -0.19, "angle_from_the_leaving_atom": 143}]}, {"point": "saddle 3", "what": "Between the two ends of its descents, H9 moves from O1 to P3.", "unstable_mode_per_cm": "548i", "that_mode_mostly_changes": ["P3–H9", "O1–H9"], "free_energy_at_25_C_kJ_per_mol": {"ωB97M-V": 38.2, "PBE0-D3(BJ)": 33.8, "r²SCAN-D4": 27.6, "LC-ωPBE-D3(BJ)": 50.6, "CCSD(T)": 38.5, "ωB97M-V in C-PCM": 24.3}, "energy_without_thermal_terms_by_ωB97M-V_kJ_per_mol": -15.6, "note": "By ωB97M-V, with the thermal terms, it lies under a neighbouring minimum, and so is no barrier from that side.", "centre": "Si2", "centre's_charge": 1.44, "centre's_neighbours": [{"atoms": "Si2–P3", "group": "PH₂, which leaves", "length_ang": 4.101, "bond_order": 0, "charge": -0.51}, {"atoms": "Si2–O1", "group": "OH", "length_ang": 1.621, "bond_order": 0.83, "charge": -0.93, "hydrogen_bonds_accepted": 2, "angle_from_the_leaving_atom": 38}, {"atoms": "Si2–F4", "group": "F", "length_ang": 1.633, "bond_order": 0.6, "charge": -0.6, "hydrogen_bonds_accepted": 0, "angle_from_the_leaving_atom": 103}, {"atoms": "Si2–H10", "group": "H", "length_ang": 1.478, "bond_order": 0.87, "charge": -0.21, "angle_from_the_leaving_atom": 79}, {"atoms": "Si2–H11", "group": "H", "length_ang": 1.476, "bond_order": 0.89, "charge": -0.2, "angle_from_the_leaving_atom": 144}], "other_changing_bonds": [{"atoms": "O1–H9", "length_ang": 1.138, "bond_order": 0.5}, {"atoms": "P3–H9", "length_ang": 1.863, "bond_order": 0.4}]}, {"point": "the products' complex", "molecules": "SiH₂OF⁻ + H₃P + NH₄⁺ + 3 H₂O", "free_energy_at_25_C_kJ_per_mol": {"ωB97M-V": -39.5, "PBE0-D3(BJ)": -28.6, "r²SCAN-D4": -39.1, "LC-ωPBE-D3(BJ)": -27.8, "CCSD(T)": -37.7, "ωB97M-V in C-PCM": -47.3}, "energy_without_thermal_terms_by_ωB97M-V_kJ_per_mol": -96.0, "centre": "Si2", "centre's_charge": 1.41, "centre's_neighbours": [{"atoms": "Si2–P3", "group": "PH₃, which leaves", "length_ang": 3.95, "bond_order": 0, "charge": 0.03}, {"atoms": "Si2–O1", "group": "O", "length_ang": 1.589, "bond_order": 0.96, "charge": -1.04, "hydrogen_bonds_accepted": 3}, {"atoms": "Si2–F4", "group": "F", "length_ang": 1.646, "bond_order": 0.57, "charge": -0.62, "hydrogen_bonds_accepted": 0}, {"atoms": "Si2–H10", "group": "H", "length_ang": 1.487, "bond_order": 0.85, "charge": -0.23}, {"atoms": "Si2–H11", "group": "H", "length_ang": 1.485, "bond_order": 0.85, "charge": -0.23}], "imaginary_modes_counted_as_real_per_cm": ["36i", "32i"]}], "barrier": {"at_25_C_kJ_per_mol": {"ωB97M-V": 55.0, "PBE0-D3(BJ)": 54.7, "r²SCAN-D4": 53.6, "LC-ωPBE-D3(BJ)": 69.0, "CCSD(T)": 59.1, "ωB97M-V in C-PCM": 44.7}, "range_over_the_methods_kJ_per_mol": 24.3, "that_range_as_percent_of_ωB97M-V's_barrier": 44, "by_ωB97M-V_it_runs": "from the separate reactants to saddle 2", "its_parts_by_ωB97M-V_kJ_per_mol": {"energy_in_a_vacuum": -51.1, "the_continuum": 40.2, "zero_point_energy": 8.8, "thermal_enthalpy": -4.3, "minus_T_times_entropy": 61.4}, "the_same_rise_by_the_structures'_B3LYP-D4_kJ_per_mol": 67.8}, "rates": [{"celsius": 25, "barrier_by_ωB97M-V_kJ_per_mol": 55.0, "log10_of_the_rate_per_second_with_1_mol_per_L_of_etchant_with_its_parts_together": {"ωB97M-V": 3.2, "PBE0-D3(BJ)": 3.2, "r²SCAN-D4": 3.4, "LC-ωPBE-D3(BJ)": 0.7, "CCSD(T)": 2.4, "ωB97M-V in C-PCM": 5.0}}, {"celsius": 80, "barrier_by_ωB97M-V_kJ_per_mol": 65.8, "log10_of_the_rate_per_second_with_1_mol_per_L_of_etchant_with_its_parts_together": {"ωB97M-V": 3.1, "PBE0-D3(BJ)": 3.2, "r²SCAN-D4": 3.4, "LC-ωPBE-D3(BJ)": 1.1, "CCSD(T)": 2.5, "ωB97M-V in C-PCM": 4.6}}], "another_path": {"mechanism": "associative: the centre takes a new group, and the bond breaks afterwards", "points": ["the reactants' complex", "saddle 1", "intermediate 1", {"point": "saddle 4", "what": "Between the two ends of its descents, Si2–P3 breaks and H9 moves from O1 to P3.", "unstable_mode_per_cm": "102i", "that_mode_mostly_changes": ["P3–H9", "Si2–P3"], "free_energy_at_25_C_kJ_per_mol": {"ωB97M-V": 59.6, "PBE0-D3(BJ)": 63.1, "r²SCAN-D4": 60.9, "LC-ωPBE-D3(BJ)": 76.6, "CCSD(T)": 60.0, "ωB97M-V in C-PCM": 48.2}, "energy_without_thermal_terms_by_ωB97M-V_kJ_per_mol": -4.2, "centre": "Si2", "centre's_charge": 1.39, "centre's_neighbours": [{"atoms": "Si2–P3", "group": "PH₂, which leaves", "length_ang": 3.283, "bond_order": 0.17, "charge": -0.7}, {"atoms": "Si2–O1", "group": "OH", "length_ang": 1.662, "bond_order": 0.7, "charge": -0.88, "hydrogen_bonds_accepted": 2, "angle_from_the_leaving_atom": 72}, {"atoms": "Si2–F4", "group": "F", "length_ang": 1.637, "bond_order": 0.59, "charge": -0.6, "hydrogen_bonds_accepted": 0, "angle_from_the_leaving_atom": 173}, {"atoms": "Si2–H10", "group": "H", "length_ang": 1.472, "bond_order": 0.88, "charge": -0.19, "angle_from_the_leaving_atom": 79}, {"atoms": "Si2–H11", "group": "H", "length_ang": 1.472, "bond_order": 0.88, "charge": -0.19, "angle_from_the_leaving_atom": 79}], "other_changing_bonds": [{"atoms": "P3–H9", "length_ang": 2.315, "bond_order": 0.12}], "other_imaginary_modes_counted_as_real_per_cm": ["11i"]}, "the products' complex"], "barrier_at_25_C_kJ_per_mol": {"ωB97M-V": 59.6, "PBE0-D3(BJ)": 63.1, "r²SCAN-D4": 60.9, "LC-ωPBE-D3(BJ)": 76.6, "CCSD(T)": 60.0, "ωB97M-V in C-PCM": 48.2}}, "net_reaction": {"about": "That bond's reaction with the neutral reagent, between separate molecules in the continuum with no explicit water, each at 1 mol/L but for water, which is pure. Against eight measured equilibria, ωB97M-V's net reactions are 28 kJ/mol (109%) too favourable for the four in which HF replaces a borate's OH, and 6 (47%) off on average for the rest. Against the NBS tables (Wagman et al., J. Phys. Chem. Ref. Data 11, Suppl. 2, 1982), ωB97M-V in SMD hydrates a lone HF 14 kJ/mol (43%) too weakly, and a water 4 kJ/mol (16%) too strongly, which by itself makes the side with HF too high.", "smiles": "F + O[SiH2]P >> O[SiH2]F + P", "free_energy_at_25_C_kJ_per_mol": {"ωB97M-V": -122.3, "PBE0-D3(BJ)": -104.7, "r²SCAN-D4": -118.5, "LC-ωPBE-D3(BJ)": -111.8, "CCSD(T)": -119.6, "ωB97M-V in C-PCM": -125.1}, "energy_without_thermal_terms_by_ωB97M-V_kJ_per_mol": -116.3}, "starts_in_the_search": 8632, "series": ["SiH₂(OH) bound to a dopant, in which what changes is the group that leaves", "SiH₂(OH)–PH₂ with each etchant"], "structures_ang": {"the separate cluster": ["O -0.618 0.122 1.534", "Si -0.725 0.323 -0.113", "P 1.170 -0.097 -1.269", "H -0.340 -0.743 1.875", "H -1.784 -0.552 -0.681", "H -1.094 1.745 -0.291", "H 2.025 0.583 -0.359", "H 1.367 -1.383 -0.695"], "the reactants' complex": ["O -1.698 0.241 -0.380", "Si -2.255 0.404 -1.926", "P -0.657 0.382 -3.532", "F -0.354 -1.817 0.184", "N 1.797 -0.484 -0.582", "O 0.140 -1.531 2.721", "O 0.784 1.107 3.021", "O 0.504 1.858 0.369", "H -0.343 1.422 0.133", "H -3.214 -0.680 -2.265", "H -2.945 1.714 -1.985", "H -0.054 -0.822 -3.078", "H 0.234 1.241 -2.832", "H 2.653 -0.742 -0.080", "H 1.495 0.478 -0.305", "H -0.088 -1.674 1.760", "H 1.971 -0.519 -1.590", "H -0.659 -1.772 3.213", "H 0.565 0.142 2.952", "H -1.196 -0.611 -0.148", "H 1.698 1.136 3.342", "H 1.004 -1.136 -0.322", "H 0.617 1.665 1.330"], "saddle 1": ["O 1.347 -0.469 -1.421", "Si 0.042 0.505 -1.866", "P -1.017 1.637 -0.210", "F -1.030 -1.182 -0.945", "N 1.154 0.274 2.469", "O -0.589 -1.708 1.564", "O 3.079 0.569 0.433", "O -3.607 -1.244 -1.468", "H 1.049 -1.305 -1.027", "H -0.747 0.053 -3.035", "H 0.880 1.617 -2.441", "H -1.088 2.884 -0.889", "H -2.345 1.244 -0.510", "H 0.514 -0.495 2.142", "H 1.581 0.018 3.365", "H 1.902 0.437 1.752", "H 0.609 1.135 2.590", "H -0.768 -1.535 0.599", "H -0.215 -2.601 1.599", "H 2.517 0.225 -0.304", "H 3.282 1.485 0.190", "H -2.636 -1.207 -1.271", "H -3.915 -0.338 -1.317"], "intermediate 1": ["O -1.930 0.580 1.622", "Si -0.909 -0.877 1.395", "P 1.060 0.211 1.836", "F 0.106 -2.372 1.047", "N -0.473 1.047 -2.227", "O 1.403 -2.613 -1.261", "O 2.031 0.055 -1.442", "O -1.423 2.563 -0.083", "H -1.960 0.908 2.533", "H -1.348 -0.939 -0.023", "H -1.594 -1.667 2.454", "H 0.623 1.103 2.849", "H 1.657 -0.732 2.710", "H 0.482 0.679 -1.983", "H -0.825 1.655 -1.443", "H -0.429 1.588 -3.097", "H -1.115 0.258 -2.356", "H 2.157 -3.205 -1.123", "H 0.933 -2.584 -0.392", "H 1.875 -0.922 -1.419", "H 2.005 0.313 -0.500", "H -0.712 3.098 0.302", "H -1.614 1.854 0.599"], "saddle 2": ["O -1.391 0.772 -1.070", "Si -2.794 0.770 -0.206", "P -0.962 -0.252 2.063", "F -3.908 1.228 -1.356", "N 2.768 0.231 -0.260", "O 0.791 2.207 -0.240", "O 1.223 -1.979 0.543", "O -0.167 -1.485 -1.761", "H -0.961 -0.100 -1.312", "H -3.331 -0.548 0.158", "H -2.891 1.910 0.713", "H -0.311 0.790 2.791", "H -1.623 -0.783 3.211", "H 2.060 1.010 -0.274", "H 3.540 0.473 0.369", "H 3.141 0.089 -1.205", "H 0.576 -1.545 1.190", "H -0.026 1.746 -0.553", "H 0.934 2.927 -0.873", "H 2.303 -0.648 0.069", "H 1.499 -2.816 0.947", "H 0.322 -1.804 -0.964", "H -0.791 -2.193 -1.980"], "intermediate 2": ["O 0.413 -1.199 -1.043", "Si 0.967 -2.222 -2.180", "P 0.306 1.811 -1.457", "F 2.583 -2.373 -2.034", "N -0.921 0.449 2.199", "O 1.518 -0.880 1.523", "O -0.979 3.138 1.238", "O -2.114 -1.167 0.166", "H 0.404 -0.137 -1.257", "H 0.739 -1.711 -3.546", "H 0.416 -3.569 -1.949", "H 1.623 2.172 -1.866", "H -0.270 2.004 -2.746", "H -1.519 -0.102 1.546", "H 0.047 0.076 2.105", "H -1.251 0.334 3.162", "H -0.943 1.459 1.932", "H 1.206 -1.046 0.606", "H 2.321 -0.348 1.420", "H -0.563 2.911 0.362", "H -0.353 3.749 1.657", "H -2.378 -2.054 0.454", "H -1.253 -1.294 -0.290"], "saddle 3": ["O 0.923 -1.061 -0.801", "Si 1.838 -1.978 -1.776", "P 0.489 1.865 -1.290", "F 0.935 -2.522 -3.023", "N -1.497 0.246 1.899", "O 1.233 -0.585 1.923", "O -1.616 2.950 0.981", "O -1.794 -1.479 -0.356", "H 0.799 0.044 -1.041", "H 2.936 -1.210 -2.399", "H 2.302 -3.186 -1.067", "H 1.812 2.382 -1.384", "H 0.234 1.942 -2.690", "H -0.501 0.000 2.087", "H -1.572 1.257 1.649", "H -2.073 0.042 2.721", "H -1.803 -0.339 1.091", "H 1.196 -0.851 0.975", "H 1.411 -1.405 2.408", "H -1.190 3.607 1.554", "H -0.968 2.803 0.243", "H -2.258 -1.130 -1.132", "H -0.837 -1.391 -0.574"], "the products' complex": ["O 0.014 1.116 0.666", "Si -0.835 1.676 1.887", "P -2.112 -1.893 0.776", "F -0.545 0.805 3.253", "N 1.600 -1.044 0.535", "O 2.114 2.393 -0.422", "O -0.791 0.557 -1.802", "O 1.000 -1.466 -2.215", "H 1.882 2.491 -1.357", "H -0.470 3.063 2.282", "H -2.305 1.568 1.703", "H -1.189 -2.236 -0.246", "H -3.005 -2.960 0.486", "H 0.971 -0.197 0.690", "H 1.302 -1.824 1.129", "H 1.668 -1.165 -2.849", "H 2.572 -0.809 0.754", "H 1.321 1.952 -0.012", "H 1.518 -1.316 -0.470", "H -1.681 0.176 -1.756", "H -0.557 0.782 -0.855", "H -2.809 -0.941 -0.013", "H 0.339 -0.727 -2.162"], "saddle 4": ["O 1.046 0.459 0.356", "Si 0.203 1.429 1.410", "P 3.402 2.082 1.754", "F -1.336 0.966 1.100", "N -2.447 -0.089 -1.425", "O 0.597 -2.297 0.315", "O -2.130 -2.383 0.148", "O 0.206 0.306 -2.298", "H 2.005 0.713 0.516", "H 0.409 1.110 2.832", "H 0.233 2.862 1.079", "H 4.113 2.372 0.549", "H 4.200 0.937 2.060", "H -1.501 0.105 -1.831", "H -2.713 0.687 -0.810", "H -2.399 -0.974 -0.861", "H -3.140 -0.184 -2.175", "H -1.143 -2.420 0.232", "H -2.380 -3.214 -0.284", "H 0.813 -1.339 0.355", "H 0.605 0.400 -1.404", "H 0.965 -2.671 1.130", "H 0.392 1.145 -2.746"]}, "run_times": ["search by a learned potential (OrbMol-v2) plus a model of solvation, 2 runs (15 to 23 atoms): 397 to 1,331 s each on 16 vCPUs (AMD EPYC, Intel Xeon).", "convergence of saddles, with the descents to their ends, by B3LYP-D4 in C-PCM water, in PySCF, 4 runs (23 atoms): 431 to 501 s each on 8 vCPUs (AMD EPYC, Intel Xeon).", "relaxation of the lowest candidates by B3LYP-D4 in C-PCM water, in PySCF, 4 runs (23 atoms): 261 to 528 s each on 8 vCPUs (AMD EPYC, Intel Xeon).", "vibrations by B3LYP-D4 in C-PCM water, in PySCF, 8 runs (23 atoms): 411 to 841 s each on 16 vCPUs (AMD EPYC, Intel Xeon).", "search by a learned potential (OrbMol-v2) plus a model of solvation, 4 runs (2 to 8 atoms): 11 to 99 s each on 4 vCPUs (AMD EPYC).", "relaxation of the lowest candidates by B3LYP-D4 in C-PCM water, in PySCF, 5 runs (2 to 15 atoms): 12 to 152 s each on 4 vCPUs (AMD EPYC, Intel Xeon).", "vibrations by B3LYP-D4 in C-PCM water, in PySCF, 5 runs (2 to 15 atoms): 7 to 250 s each on 4 vCPUs (AMD EPYC, Intel Xeon).", "def2-TZVPD single points in PySCF, in four functionals in SMD water, and in ωB97M-V also in C-PCM and a vacuum, 13 runs (2 to 23 atoms): 11 to 537 s each on 4 vCPUs (AMD EPYC, Intel Xeon)."]}